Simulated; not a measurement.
{"stack_from_the_bottom_up": "Al3Sc(111) | about 3 O atoms per nm² | Al3Sc(111)", "subject": "The electrical resistance and the adhesion of a join that holds foreign atoms, such as an etch, a precursor or the air leaves, as at the floor of a via in a chip's wiring.", "series": ["Conductors on both sides of about 3 O atoms per nm² (what changes is the conductor)", "O between two crystals of Al3Sc(111) (what changes is its amount)", "About 3 foreign atoms per nm² between two crystals of Al3Sc(111) (what changes is their element)"], "method": {"structure": "Plane-wave PAW r²SCAN in our DFT code, at 0 K, with a smooth cutoff centred on 540 eV and no spin–orbit coupling. The slab has 123 atoms and 87 Å², with vacuum beyond it and a dipole correction. Its crystals share one plane lattice, at which each bulk was relaxed along the normal. Each lead's outer planes keep that bulk's spacing, and the upper ones move as one block. The rest was relaxed with 12 k-points in the plane and 0.2 eV of Gaussian smearing, without spin.", "search": "The learned potentials PET-MAD-XS and PET-MAD proposed forms, in 1,170 relaxations and short anneals. Those varied each crystal's translation and twin, the foreign atoms' places, those of a compound's unlike atoms, and the number of each lead's atoms at its face (by whole formula units), which come from or go to its bulk. 2 of 4 independent searches ended within 0.01 J/m² of PET-MAD's lowest. r²SCAN relaxed 12 forms, and the lowest that kept both leads' crystals whole is given. The faces, their orientation and the repeat were chosen, and the foreign atoms were kept at the join and from forming a gas's molecules, so their loss wasn't tried.", "resistance": "Landauer transmission at zero bias between two semi-infinite perfect crystals, from plane-wave PAW DFT in our DFT code, in r²SCAN, PBEsol and LAK (the meta-GGA of Lebeda, Aschebrock and Kümmel), all on one structure. The junction's potential comes from a slab of 219 atoms, with about 15 Å or more of each crystal, k-points that span 38 Å or more, a Gaussian smearing of 0.1 eV and no search for lower electronic states. Each crystal's potential comes from a bulk run of its own. The plane waves fade out smoothly around 540 eV in r²SCAN, 510 eV in PBEsol and 570 eV in LAK. The conductance per area, G, is averaged over the electrons' energies at 300 K, with the atoms at rest, and is summed over 74 inequivalent k-points in r²SCAN, on a fixed mesh of 12×12. With G₁ and G₂ the perfect crystals' ballistic conductances, the specific resistance is 1/G − (1/G₁ + 1/G₂)/2, a formula that takes the arriving electrons' directions to be randomised. 1 fΩ m² is 10⁻¹⁵ Ω m².", "adhesion": "The work of separation is the least that was found for a cut at the join, with the foreign atoms free to take any place on either face, so a fast crack may need more. The leads' atoms only relax after each such move, though that can rebuild a face. None comes from or goes to the bulk on parting, so the faces keep any vacancies of the join. The potentials relaxed 757 partings, and r²SCAN their best 6. Those came from two independent searches, whose works agreed within 0.01 J/m². They tried other places for the foreign atoms only in cuts that ran among them or within about a plane of the nearest, though then from any depth, and only relaxed the other cuts. Each half keeps the stack's plane lattice, and was shaken and relaxed by r²SCAN, with no other search for reconstructions. The energies are single points with 22 k-points and 0.15 eV of smearing, extrapolated to none, each with a search for lower electronic states, which tries other magnetic orders in r²SCAN only. PBEsol and RPBE use r²SCAN's structures, scaled evenly to their own mean volume of the two leads."}, "checks_and_errors": {"resistance": "This method missed its lab check. On sharp joins of 27 pairs of elemental metals, the main method differed from the resistances measured in cold, mostly sputtered multilayers by a factor of 1.8 on average, with 16 too high, and several off by over threefold. A magnet counted by a quarter of the sum of its two spins' resistances. Without the 4 pairs that mix most in those samples the mean factor was 1.6. Where two pairs' measurements differ by over 75%, it ordered them rightly 83% of the time. Through a layer of h-BN it was many orders of magnitude under the one measurement, whose transferred sheet may not have been in clean contact. We found no usable measurement for a conducting liner, a residue or a compound's join. As a second code, SIESTA with TBtrans repeated 88 of our smaller junctions in PBEsol, on the same structures and by the same formula. Of those, 53 had a liner or residue, and 81 were drawn at random. It gave no result on 2 more. It hadn't finished 2 more. Our DFT code's whole resistance differed from SIESTA's by a median 1.9%, and by at most 17%.", "adhesion": "Works of adhesion missed our lab check, on 12 similar pairs, nearly all with Cu. Clean cells at 0 K differed from the measurements, most of which were made hot, by 99% of their size on average (10 too high).", "our_tests_of_these_stacks": "In 12 stacks, longer leads with refined k-points moved the resistance by under 4%, but by 9% through graphene. In eight, denser k-points moved the work by under 1%. The structure is far less sure. Nearly tied forms have differed twofold in resistance. In ten such joins a repeat of 1.6 to 2 times the area, with nearly the same amount, changed the resistance by a median 11% and by up to 33%. It changed the work by a median 11% and by up to 43%, except that the weakest join's doubled. Those changes include any misses of the searches. In 12 drawn at random, a search of twice the effort from another seed ended over 0.01 J/m² lower twice and higher twice, by up to 0.09 J/m² (about 4% of a typical work). ", "limits": "A join with foreign atoms is in the lowest form that was found with the conductors' faces free to rearrange, and not as a process would leave it. Leads of one conductor are aligned or twinned, so their clean join has no ordinary grain boundary and little or no resistance, whereas two conductors' has its own. The repeat is too small for wide islands. Semilocal functionals can make an oxide or a halide conduct too well."}, "layers_in_r²SCAN": {"lower Al3Sc": {"crystal": "L12", "surface_cells": 3, "principal_strains_in_the_plane_percent": [0.0, 0.0], "strain_along_the_normal_percent": 0.0}, "O": {"atoms": {"O": 3}, "atoms_per_nm2": 3.5, "range_of_their_heights_A": 2.28}, "upper Al3Sc": {"crystal": "L12", "surface_cells": 3, "principal_strains_in_the_plane_percent": [0.0, 0.0], "strain_along_the_normal_percent": 0.0, "least_angle_between_its_closest_rows_and_those_of_the_crystal_below_deg": 0, "orientation": "the lower lead's"}, "the_conductor's_atoms_at_the_join_beyond_two_perfect_faces": 0}, "resistance": {"by_method": {"r²SCAN": {"specific_resistance_fOhm_m2": 1.18, "conductance_per_fOhm_m2": 0.3294, "perfect_crystal's_ballistic_conductance_per_fOhm_m2": 0.54, "percent_of_channels_reflected": 38.9, "change_in_the_resistance_on_every_other_k_point_percent": 3.7}, "PBEsol": {"specific_resistance_fOhm_m2": 1.17, "conductance_per_fOhm_m2": 0.3315, "perfect_crystal's_ballistic_conductance_per_fOhm_m2": 0.541, "percent_of_channels_reflected": 38.8, "change_in_the_resistance_on_every_other_k_point_percent": 1.7}, "LAK": {"specific_resistance_fOhm_m2": 1.19, "conductance_per_fOhm_m2": 0.3287, "perfect_crystal's_ballistic_conductance_per_fOhm_m2": 0.54, "percent_of_channels_reflected": 39.1, "change_in_the_resistance_on_every_other_k_point_percent": 2.0}}, "range_across_methods_as_percent_of_their_mean": 1.8, "what_it_adds_to_a_via_of_10_by_10_nm_in_r²SCAN_ohm": 11.8}, "adhesion": {"the weakest cut": {"work_of_separation_J_m2": {"r²SCAN": 2.0, "PBEsol": 2.11, "RPBE": 1.54}, "O_atoms_on_each_half": {"lower": 3, "upper": 0}, "outer_layers_of_each_relaxed_half_ending_at_its_face": {"lower": "9 Al + 3 Sc / 9 Al + 3 Sc / 3 O", "upper": "9 Al + 3 Sc / 9 Al + 3 Sc"}, "work_functions_of_the_parted_faces_in_r²SCAN_eV": {"lower half": 4.25, "upper half": 4.31}}}, "other_low_forms": [{"r²SCAN_energy_over_the_given_form_J_m2": 0.004, "r²SCAN_specific_resistance_fOhm_m2": 1.06}, {"r²SCAN_energy_over_the_given_form_J_m2": 0.04, "r²SCAN_specific_resistance_fOhm_m2": 1.23}], "with_copper_for_comparison": {"Cu(111) | about 3 O atoms per nm² | Cu(111)": {"specific_resistance_fOhm_m2": {"r²SCAN": 0.345, "PBEsol": 0.337, "LAK": 0.352}, "work_of_separation_J_m2": {"r²SCAN": 2.54, "PBEsol": 2.65, "RPBE": 1.66}}}, "bonds_and_charges_in_r²SCAN": {"O": {"its_atoms": {"O": {"atoms": 3, "mean_bader_charge_e": -1.83}}, "their_neighbours": {"O-O": {"shortest_A": 2.6}, "O-Al": {"shortest_A": 1.79, "within_2.24_A": {"for_each_atom": 3.0, "mean_A": 1.83}}, "O-Sc": {"shortest_A": 2.1, "within_2.53_A": {"for_each_atom": 1.0, "mean_A": 2.11}}}, "the_leads'_atoms_within_its_range_of_heights": {"Al": {"atoms": 9, "mean_bader_charge_e": 0.01}, "Sc": {"atoms": 3, "mean_bader_charge_e": 1.29}}, "the_leads'_atoms_that_it_touches_beyond_that_range": {"Al": {"atoms": 3, "mean_bader_charge_e": 0.27}, "Sc": {"atoms": 2, "mean_bader_charge_e": 1.38}}}, "the leads' deeper relaxed planes": {"lower Al3Sc": {"Al": {"atoms": 16, "mean_bader_charge_e": -0.46}, "Sc": {"atoms": 5, "mean_bader_charge_e": 1.28}}, "upper Al3Sc": {"Sc": {"atoms": 6, "mean_bader_charge_e": 1.28}, "Al": {"atoms": 18, "mean_bader_charge_e": -0.44}}}, "net_bader_charge_e_per_nm2": {"O": -6.3}}, "notes": ["From the bottom up, the repeat's layers of atoms around the O are 9 Al + 3 Sc / 9 Al + 3 Sc / 1 O / 9 Al + 3 Sc + 2 O (over 0.6 Å) / 9 Al + 3 Sc / 9 Al + 3 Sc, with 2.4, 0.8, 1.8, 2.4 and 2.4 Å between their mean heights. The plane there that the fewest bonds between the leads' atoms cross has 93% as many as in the lower crystal, counting a bond as fading from 2.98 to 3.32 Å."], "structure": {"about": "The relaxed slab. Its first 24 atoms and its next 24 are perfect crystal, which the lower and the upper lead continue.", "cell_A": [[10.0101, 0.0, 0.0], [-5.005, 8.669, 0.0], [0.0, 0.0, 35.0]], "atoms_A": [["Al", -1.668, 5.779, 8.859], ["Al", 3.337, 2.89, 8.859], ["Al", 8.342, 0.0, 8.859], ["Al", 0.834, 1.445, 8.859], ["Al", 0.834, 7.224, 8.859], ["Al", 5.839, 4.334, 8.859], ["Al", 0.834, 4.334, 8.859], ["Al", 5.839, 1.445, 8.859], ["Al", -4.171, 7.224, 8.859], ["Sc", -1.668, 2.89, 8.859], ["Sc", 3.337, 0.0, 8.859], ["Sc", 3.337, 5.779, 8.859], ["Al", 1.668, 0.0, 6.5], ["Al", 1.668, 5.779, 6.5], ["Al", 6.673, 2.89, 6.5], ["Al", -0.834, 4.334, 6.5], ["Al", 4.171, 1.445, 6.5], ["Al", 4.171, 7.224, 6.5], ["Al", -0.834, 7.224, 6.5], ["Al", 4.171, 4.334, 6.5], ["Al", -0.834, 1.445, 6.5], ["Sc", -3.337, 5.779, 6.5], ["Sc", 1.668, 2.89, 6.5], ["Sc", 6.673, 0.0, 6.5], ["Sc", 5.003, 2.938, 25.594], ["Sc", -0.002, 0.048, 25.594], ["Sc", -0.002, 5.827, 25.594], ["Al", -2.505, 4.382, 25.594], ["Al", 2.5, 1.493, 25.594], ["Al", 2.5, 7.272, 25.594], ["Al", 7.505, 1.493, 25.594], ["Al", -2.505, 7.272, 25.594], ["Al", 2.5, 4.382, 25.594], ["Al", 5.003, 5.827, 25.594], ["Al", -0.002, 2.938, 25.594], ["Al", 5.003, 0.048, 25.594], ["Sc", 6.671, 0.048, 27.953], ["Sc", -3.339, 5.827, 27.953], ["Sc", 1.666, 2.938, 27.953], ["Al", -0.837, 1.493, 27.953], ["Al", -0.837, 7.272, 27.953], ["Al", 4.168, 4.382, 27.953], ["Al", 4.168, 7.272, 27.953], ["Al", -0.837, 4.382, 27.953], ["Al", 4.168, 1.493, 27.953], ["Al", 6.671, 2.938, 27.953], ["Al", 1.666, 0.048, 27.953], ["Al", 1.666, 5.827, 27.953], ["Al", -1.639, 5.804, 16.054], ["Al", 3.181, 2.952, 16.106], ["Al", 8.425, 0.054, 16.009], ["Al", 0.844, 1.445, 16.05], ["Al", 0.8, 7.199, 15.998], ["Al", 5.907, 4.4, 16.101], ["Al", 0.862, 4.396, 16.052], ["Al", 6.162, 1.582, 16.097], ["Al", 5.804, 7.218, 16.04], ["Sc", -1.49, 2.966, 16.086], ["Sc", -1.803, 8.611, 16.036], ["Sc", 3.29, 5.896, 16.03], ["Al", -3.362, 8.653, 13.627], ["Al", 1.692, 5.756, 13.604], ["Al", 6.753, 2.903, 13.627], ["Al", -0.804, 4.361, 13.643], ["Al", 4.084, 1.381, 13.514], ["Al", 4.203, 7.201, 13.61], ["Al", -0.835, 7.219, 13.632], ["Al", 4.166, 4.349, 13.629], ["Al", -0.819, 1.476, 13.636], ["Sc", 6.671, 5.757, 13.661], ["Sc", 1.696, 2.883, 13.664], ["Sc", 1.746, 8.589, 13.525], ["Al", 0.003, 2.895, 11.247], ["Al", 4.997, 0.01, 11.226], ["Al", 5.012, 5.789, 11.241], ["Al", -2.501, 7.229, 11.245], ["Al", 2.498, 4.335, 11.242], ["Al", 7.509, 1.47, 11.244], ["Al", 2.487, 1.455, 11.215], ["Al", 2.519, 7.201, 11.195], ["Al", -2.496, 4.347, 11.239], ["Sc", -0.008, 0.004, 11.26], ["Sc", 0.007, 5.783, 11.255], ["Sc", 4.998, 2.923, 11.204], ["Sc", 4.995, 2.979, 18.616], ["Sc", 0.003, 0.026, 18.44], ["Sc", 0.001, 5.768, 18.48], ["Al", -2.494, 4.37, 18.453], ["Al", 2.501, 1.472, 18.472], ["Al", 2.486, 7.271, 18.452], ["Al", 7.572, 1.54, 18.5], ["Al", -2.497, 7.245, 18.457], ["Al", 2.509, 4.394, 18.456], ["Al", 4.982, 5.816, 18.439], ["Al", 0.04, 2.919, 18.485], ["Al", 4.944, 0.024, 18.495], ["Sc", 6.659, 0.055, 20.809], ["Sc", -3.346, 5.82, 20.828], ["Sc", 1.673, 2.935, 20.85], ["Al", -0.826, 1.483, 20.853], ["Al", -0.839, 7.252, 20.854], ["Al", 4.152, 4.406, 20.89], ["Al", 4.158, 7.277, 20.84], ["Al", -0.829, 4.371, 20.855], ["Al", 4.159, 1.489, 20.89], ["Al", 6.694, 2.939, 20.887], ["Al", 1.663, 0.038, 20.839], ["Al", 1.667, 5.833, 20.85], ["Sc", 3.331, 5.833, 23.212], ["Sc", -1.664, 2.939, 23.216], ["Sc", 3.328, 0.043, 23.212], ["Al", -4.178, 7.275, 23.216], ["Al", 0.83, 4.387, 23.221], ["Al", 5.841, 1.485, 23.227], ["Al", 5.838, 4.384, 23.229], ["Al", 0.829, 1.485, 23.222], ["Al", 0.828, 7.271, 23.214], ["Al", 8.34, 0.049, 23.213], ["Al", -1.671, 5.825, 23.221], ["Al", 3.329, 2.938, 23.234], ["O", 4.95, 2.843, 16.494], ["O", 5.692, 1.536, 14.367], ["O", 5.204, 0.172, 16.642]]}, "run_times": ["r²SCAN relaxation of a bulk crystal, in our DFT code (4 atoms): 14 s on 16 vCPUs (AMD EPYC).", "r²SCAN relaxation of the bulk crystals on their common plane lattice, in our DFT code (4 atoms): 18 s on 16 vCPUs (AMD EPYC).", "search for the stack's forms with the learned potentials PET-MAD-XS and PET-MAD, 4 runs (123 atoms): 1,429 to 3,441 s each on 16 vCPUs (AMD EPYC, Intel Xeon).", "r²SCAN relaxation of the stack, in our DFT code, 12 runs (123 atoms): 15 to 23 s each on one H200.", "r²SCAN single point, in our DFT code, 5 runs (60 to 123 atoms): 28 to 42 s each on one H200.", "search for the weakest cut with the learned potentials PET-MAD-XS and PET-MAD, 2 runs (123 atoms): 149 to 337 s each on 16 vCPUs (AMD EPYC, Intel Xeon).", "r²SCAN relaxation of one of the parted halves, in our DFT code, 12 runs (48 to 75 atoms): 8 to 14 s each on one H200.", "PBEsol relaxation of a bulk crystal, in our DFT code (4 atoms): 15 s on 16 vCPUs (AMD EPYC).", "PBEsol single point, in our DFT code, 3 runs (60 to 123 atoms): 16 to 20 s each on one H200.", "RPBE relaxation of a bulk crystal, in our DFT code (4 atoms): 16 s on 16 vCPUs (AMD EPYC).", "RPBE single point, in our DFT code, 3 runs (60 to 123 atoms): 15 to 24 s each on one H200.", "r²SCAN transmission in our DFT code, 3 runs (219 atoms): 90 to 102 s each on one H200.", "PBEsol transmission in our DFT code (219 atoms): 85 s on one H200.", "LAK transmission in our DFT code (219 atoms): 104 s on one H200."]}